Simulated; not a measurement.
{"formula": "Na3Tl3CaBr8", "space_group": "R-3m", "property": "Bader charges", "method": {"name": "r²SCAN+rVV10, with Bader's analysis of the density", "program": "our DFT code", "known_error": "In our tests on over 100 crystals, our DFT code's and VASP's mean charges of an element differed by 0.01 e in the median, and by about 0.3 e at most, in perchlorates, where our DFT code's match a calculation with all the electrons."}, "notes": ["A Bader charge is not an oxidation state: in a salt it's usually smaller, and in an alloy it also counts how the atoms share the space.", "Our own script averages the atoms' charges, and gives any maximum of the density on a bond between two like atoms of a non-metal or metalloid to those atoms.", "The values leave out spin–orbit coupling.", "The remaining notes are on the crystal's structure and ground state.", "Without spin–orbit coupling, the gap in r²SCAN+rVV10 of a halide of Tl or Pb is typically about 10% too narrow.", "With spin–orbit coupling a gap in r²SCAN+rVV10 is usually too narrow, so it needn't be nearer the real one than the gap without."], "values": {"mean_charges_e": {"Na": 0.87, "Tl": 0.68, "Ca": 1.56, "Br": -0.78}, "mean_basin_volumes_Å3": {"Na": 9.7, "Tl": 32.5, "Ca": 13.7, "Br": 40.8}}, "structure": {"cell": {"a": 8.522, "c": 23.006}, "sites": [["Na", "9d", 0.5, 0, 0.5], ["Tl", "9e", 0.5, 0, 0], ["Ca", "3b", 0, 0, 0.5], ["Br", "6c", 0, 0, 0.2379], ["Br", "18h", 0.1631, 0.8369, 0.5703]], "relaxed_in": "r²SCAN+rVV10", "starting_structure": "a calculated one from the Alexandria database"}, "ground_state": {"method": "r²SCAN+rVV10", "program": "our DFT code", "energy_above_hull_meV_per_atom": 31, "magnetic_order": "none"}, "notes_on_the_results": {"notes": ["The basins leave out 3% of the cell, where the density is under 0.001 electrons per bohr³."]}, "run_times": {"this_property": ["Our DFT code, r²SCAN+rVV10 single point with Bader charges (15 atoms, 108 k-points): 48 s on 4 vCPUs (Intel Xeon)."]}}